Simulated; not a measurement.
{"formula": "Sc2RuAl3", "space_group": "P6_3/mmc", "property": "dilute substitutional solute", "of": {"solute": "La"}, "method": {"name": "r²SCAN supercell, relaxed in a fixed cell and corrected for its strain", "program": "dft", "known_error": "In pure non-magnetic metals, plain r²SCAN missed 22 measured heats of solution by 0.13 eV on average and up to 0.5, 32 changes of volume by 0.6 Å³ and up to 3.8, with transition metals' the worst, and 18 bindings with a vacancy by 0.07 eV and up to 0.2, and all three heats at saturation were 0.3 to 0.7 eV too high; no compound was checked; no magnet was checked in this functional."}, "notes": ["One atom of La took the place of one of Sc or Al or Ru in a ferromagnetic supercell of 48 atoms that repeats every 10.0 Å, and the atoms were relaxed in the fixed cell. Each of three unlike sites was calculated."], "caution": "Some of these results are doubtful; see the notes after them.", "structure": {"cell": {"a": 5.281, "c": 8.528}, "sites": [["Sc", "4f", "1/3", "2/3", 0.0546], ["Ru", "2a", 0, 0, 0], ["Al", "6h", 0.8353, 0.6706, 0.25]], "relaxed_in": "r²SCAN", "starting_structure": "a calculated one from the Materials Project"}, "values": {"replaces": "Sc", "heat_of_solution_from_its_element_eV": 0.27, "chemical_potential_of_the_replaced_atom_for_that_heat_from_its_element_eV": -0.72, "heat_of_solution_at_saturation_eV": 0.63, "change_of_volume_Å3_per_solute_atom": 11.0}, "ground_state": {"method": "r²SCAN", "program": "dft", "energy_above_hull_meV_per_atom": 0, "magnetic_order": "ferromagnetic", "kind_of_order_is_decided_in_this_method": false}, "notes_on_the_results": {"notes": ["Its heat of solution on Sc is 0.27 eV, counted from double hcp La (space group P6_3/mmc). That is for the growth of the host that favours the solute most, with a chemical potential, counted from the element at 0 K, of −0.72 eV for Sc, in equilibrium with solid ScAl₂ from the Materials Project and solid RuAl₂ from the Materials Project. The heat would be 2.58 eV on Al and 3.03 eV on Ru, in the growth that favours each. So those differences needn't be site preferences. The La prefers the site of Sc to that of Al by 2.72 eV where the host is grown poorest in Sc, the site of Sc to that of Al by 1.90 eV where it is poorest in Al, and the site of Sc to that of Al by 2.08 eV where it is poorest in Ru. At saturation the heat on Sc is 0.63 eV, with chemical potentials, counted from the elements at 0 K, of −0.21 eV for La and −0.58 eV for Sc, in equilibrium with solid Sc₆Ru₅Al₇ (structure by analogy), solid LaAl from the Materials Project and solid RuAl₂ from the Materials Project. That heat depends on how stable solid Sc₆Ru₅Al₇ really is, for which only a predicted structure was used. The higher the heat at saturation, the less dissolves.", "With the La on Sc, relaxing moves the nearest atoms: 9 Al by 0.07 Å outwards; 3 Ru by 0.09 Å outwards; 4 Sc by 0.05 Å outwards on average. The La stays on the site, and as nearest neighbours has 9 Al at 3.09 to 3.19 Å, 3 Ru at 3.18 Å and 4 Sc at 3.25 to 3.36 Å. By the cell's stress and the host's bulk modulus, each atom of La would swell the crystal by 11.0 Å³, or 64% of a mean atom's volume. For the fixed cell's strain, 0.04 eV has been taken off its energy there. For a large misfit, larger cells changed the heats by up to 0.2 eV in our three tests, and may change them by more. The La has next to no moment. It changes the crystal's net moment by −2.56 μB. The supercell loses most of its net moment, so a lone defect's effect on the moment may be very different.", "On Al the La would change the volume by +17.0 Å³, and has 2 Ru at 2.72 Å, 4 Al at 2.81 Å and 6 Sc at 3.13 to 3.24 Å. On Ru it would change the volume by +23.2 Å³, and has 6 Al at 2.81 to 2.99 Å and 6 Sc at 2.91 to 3.52 Å.", "No site between the atoms was calculated. Each cell was relaxed again after the La had been pushed 0.3 Å off its place, so that no symmetry could hold it. That lowered the cell's energy by 0.05 eV for the lone La on Ru, and the results above are for that form. A lower form may still have been missed. Zero-point motion and the entropy of vibrations are left out.", "The remaining notes are on the crystal's structure and ground state.", "The magnetic order is undecided, since the lowest states are too close to rank with confidence. DFT often gives a metal weak moments that the real one lacks, so this one's may not be real."]}, "run_times": {"this_property": ["Choice of a supercell: 2 s on 16 vCPUs (AMD EPYC).", "r²SCAN single point, 7 runs (spin-polarised): from 37 s (12 atoms, 864 k-points) to 14 min (48 atoms, 6×6×6 k-mesh) on 16 vCPUs, summing to 37 min.", "r²SCAN relaxation in a fixed cell, 10 runs (48 atoms, 3×3×3 k-mesh, spin-polarised): from 56 s (5 steps) to 5.0 min (7 steps) on 16 vCPUs (AMD EPYC), summing to 26 min.", "Together these used 17 vCPU-hours.", "Its runs, timed or not, include those on the perfect crystal, but not any shared ones behind its elements' energies and its competing phases."]}}